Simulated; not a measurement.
{"step": "Ge• + H₂ → Ge–H + H", "site": "a dangling bond on Ge, backed by two Ge and one Si", "place": "0.5 Å into the Si₀.₂₅Ge₀.₇₅ from interface 2, relaxed Si₀.₂₅Ge₀.₇₅(001) under SiO₂", "stack": "SiO₂ on relaxed Si₀.₂₅Ge₀.₇₅(001)", "series": ["a molecule that passivates one dangling bond and frees an H atom (at H112, a dangling bond on Ge, backed by two Ge and one Si) in a stack of SiO₂ on relaxed Si₀.₂₅Ge₀.₇₅(001), by the molecule", "the step X• + H₂ → X–H + H (X is the site's own atom), at the dangling bonds in a stack of SiO₂ on relaxed Si₀.₂₅Ge₀.₇₅(001)", "X• + H₂ → X–H + H (X is the site's own atom), at the dangling bond that H112 leaves in a stack of SiO₂ on relaxed Si₀.₇₅Ge₀.₂₅(001), and in stacks of the same bonding, by the channel's share of Ge"], "model": "The clean cell has 212 atoms and is 11.2 × 11.2 Å in the plane. It repeats 18 Å of Si₀.₂₅Ge₀.₇₅ and 12 Å of amorphous SiO₂, with no vacuum. In the plane the Si₀.₂₅Ge₀.₇₅ has r²SCAN's lattice constant (a = 5.611 Å). The alloy is ordered, but its atoms that bond to the film's anions are all Si, and those that bear H are Ge. Its band edges are those of a 16-atom cell of another order, which in r²SCAN lay within 0.06 eV (about 10% of the gap) of the mean of six random 64-atom ones. The film is one small, fully bonded network of about 2.2 g/cm³, which stands in for the glass. The channel's atoms with one, two and three bonds to O number 5, 2 and 1 at interface 1, and 4, 3 and 2 at interface 2. The cell has the bonds of a model of SiO₂ on relaxed Si₀.₅Ge₀.₅(001). That is one of 48 networks that were annealed by switching bonds under a model of springs, with four H atoms on chosen sorts of site. The learned potential PET-MAD relaxed the lowest, and r²SCAN chose among eight for a low energy, a clean gap, a small field in the channel and a usual density. The cell was aged until 47 anneals and pushes with PET-MAD proposed nothing that r²SCAN put 0.01 eV lower. r²SCAN then relaxed its atoms and its period. A real interface has many local structures, and this is only one. The alloy's order has two planes of pure Ge and two of half Ge in turn, which a trend with depth will follow.", "method": "Plane-wave PAW DFT in our DFT code, with waves that fade out about a cutoff of 510 eV and end at 561, the one k-point (¼, ¼, ¼) and 0.01 eV of Gaussian smearing. A model of springs sketched routes for this step, with its possible partners and the sides from which they meet. PET-MAD and another learned potential followed those, and proposed 2 routes. The meta-GGA r²SCAN took a single point at each one's top, and relaxed the ends of each, with all atoms free in a fixed lattice. It ran a climbing-image nudged elastic band of five inner images on 2 of them, and the one with about the lowest top is given, with a preference for the named bonds and for low ends. The screened hybrid HSE06 then relaxed that route's ends and band again. The values in the double range-separated hybrid HISS and the long-range corrected hybrid LC-ωPBE are single points on HSE06's structures. The values in r²SCAN+rVV10 and the GGA RPBE are single points on r²SCAN's structures. The periodic images of each stage's fitted dipole are removed by this study's own model of layered dielectrics. Every functional's start, top and end were solved with a search for lower electronic states. This is one step at one site of one model, and another mechanism can be lower. The energies have no vibrations, tunnelling or temperature.", "known_errors": "Against 10 measured activation energies of H₂'s reaction with dangling bonds and of the H's loss, with zero-point terms, HSE06 was 0.35 eV off on average (16% of their size). That missed our marks, but beat predicting no change between like cases. The others' mean misses were: HISS 0.36 eV (17%), r²SCAN 0.39 eV (18%). At the Si and Ge of a channel, its barriers counted from H₂ in the gas were on average 0.33 eV too low (21%), and its energies to free an H atom 0.48 eV too high (18%). Some of the measured barriers count from H₂ dissolved in the oxide, which could move that first error by 0.1 eV (6%) either way. Those are all in Si, SiGe, SiC or SiO₂, and no other material's, passivant's or step's energy was checked. In 162 cases drawn at random, a wider search from another seed found a top over 0.1 eV lower in r²SCAN for 11, by up to 1.05 eV (65% of its barrier). In 124 cases, VASP's r²SCAN barrier on the same structures differed by 0.01 eV on average (0.9%). A site alone was relaxed once from the clean stack's structure, with no search for lower forms. ", "notes": ["In HSE06 and r²SCAN the H that is given off ends bonded to Si15, and not as a free atom.", "In HSE06 the path passes a well of at least 0.43 eV, so it is more than one step, and only one of its tops was climbed.", "In r²SCAN the path passes a well of at least 0.63 eV, so it is more than one step, and only one of its tops was climbed.", "In HSE06, HISS and LC-ωPBE the end has spin or a change of bonds elsewhere in the stack. Its energy then depends on this thin cell, so no barrier or reaction energy uses it.", "In r²SCAN, r²SCAN+rVV10 and RPBE the end has a hole in the stack's own bands, or on atoms further from the site. Its energy then may depend on this thin cell, so no barrier or reaction energy uses it."], "conventions": "The reaction energy is the end's less the start's. Each is this route's own local minimum, with the reactants or the products side by side, and their lowest form can lie well under it. Atoms keep their numbers in the clean stack, but for added ones and the site's own H, which follow those, and z runs across the layers. Each near atom is given in one periodic image, so a bond may cross the cell's edge. An IAO charge is an atom's charge in our DFT code's intrinsic atomic orbitals.", "bonds_in_HSE06": {"broken": ["Si15–Ge20", "H213–H214"], "formed": ["Ge5–H213", "Si15–H214"]}, "barrier_eV": {"HSE06": 1.44, "HISS": 1.35, "LC-ωPBE": 1.3, "r²SCAN": 1.45, "r²SCAN+rVV10": 1.43, "RPBE": 1.7}, "eV over the neutral dangling bond alone and H₂ in the gas": {"start": {"HSE06": 0.01, "HISS": 0.0, "LC-ωPBE": 0.02, "r²SCAN": -0.02, "r²SCAN+rVV10": -0.11, "RPBE": 0.1}, "top": {"HSE06": 1.45, "HISS": 1.35, "LC-ωPBE": 1.32, "r²SCAN": 1.42, "r²SCAN+rVV10": 1.33, "RPBE": 1.8}}, "eV over the neutral passivated site alone and a free H atom": {"start": {"HSE06": -1.34, "HISS": -1.27, "LC-ωPBE": -1.17, "r²SCAN": -1.49, "r²SCAN+rVV10": -1.55, "RPBE": -1.51}, "top": {"HSE06": 0.09, "HISS": 0.09, "LC-ωPBE": 0.13, "r²SCAN": -0.05, "r²SCAN+rVV10": -0.11, "RPBE": 0.19}}, "reaction_energy_between_the_separated_parts_eV": {"HSE06": 1.35, "HISS": 1.26, "LC-ωPBE": 1.19, "r²SCAN": 1.47, "r²SCAN+rVV10": 1.44, "RPBE": 1.61}, "agreement_of_the_functionals": {"spread_of_the_barrier": "0.40 eV, or 28% of HSE06's barrier"}, "paths": {"HSE06": {"distance_along_it_angstrom": [0.0, 1.49, 2.56, 4.46, 5.91, 8.15, 9.59], "uncorrected_energy_eV": [0.0, 0.06, 1.37, 1.44, 0.7, 1.14, 0.27], "lengths_angstrom": {"Ge5–H213": [3.39, 2.56, 1.54, 1.52, 1.52, 1.53, 1.52], "Si15–Ge20": [2.49, 2.49, 2.49, 2.49, 2.48, 2.49, 3.44], "Si15–H214": [6.35, 6.26, 6.28, 4.51, 3.53, 2.58, 1.5], "H213–H214": [0.74, 0.75, 1.79, 2.25, 2.39, 3.98, 4.51]}}, "r²SCAN": {"distance_along_it_angstrom": [0.0, 1.72, 3.45, 4.8, 6.59, 8.07, 9.55], "uncorrected_energy_eV": [0.0, 0.04, 1.44, 0.34, 0.85, 0.97, 0.26], "lengths_angstrom": {"Ge5–H213": [3.47, 2.7, 1.53, 1.51, 1.52, 1.53, 1.52], "Si15–Ge20": [2.5, 2.5, 2.49, 2.47, 2.47, 2.68, 3.37], "Si15–H214": [6.44, 5.88, 4.82, 4.47, 3.15, 1.82, 1.5], "H213–H214": [0.74, 0.75, 2.02, 2.43, 2.39, 3.71, 4.56]}}}, "hydrogen's_vibrations_in_r²SCAN": {"moving_atoms_with_all_others_held": ["H213", "H214"], "harmonic_modes_per_cm": {"start": [83, 143, 162, 185, 242, 4399], "top": ["213i", 182, 348, 497, 588, 2108], "end": [535, 637, 698, 731, 2076, 2144], "H₂ in the gas": [4437]}, "zero_point_energy_to_add_eV": {"barrier": {"H": -0.092, "D": -0.065}, "top_over_H₂_in_the_gas": {"H": -0.04, "D": -0.03}, "reverse_barrier": {"H": -0.192, "D": -0.136}, "reaction_energy": {"H": 0.1, "D": 0.07}}}, "rates": {"about": "Estimates as (kT/h) exp(−barrier/kT), with any zero-point term above, and with no entropy or tunnelling. They are for atoms that already lie as at that end, so the supply of a reactant isn't in them. A barrier under 0.15 eV has none, nor has a path with no top between its ends, or an end that is held or that lies over a dip. The isotope ratio is from the harmonic partition functions of the modes above. An error of 0.1 eV is a factor of 18 at 125 °C, and of 6 at 400 °C.", "forward at 125 °C": {"log10_per_second": {"HSE06": -4.1, "HISS": -3.0, "LC-ωPBE": -2.4, "r²SCAN": -4.3, "r²SCAN+rVV10": -4.0, "RPBE": -7.4}, "spread_in_decades": 5.0, "rate_over_that_with_D_for_every_moving_H": 4.0}, "forward at 400 °C": {"log10_per_second": {"HSE06": 3.1, "HISS": 3.7, "LC-ωPBE": 4.1, "r²SCAN": 3.0, "r²SCAN+rVV10": 3.1, "RPBE": 1.1}, "spread_in_decades": 3.0, "rate_over_that_with_D_for_every_moving_H": 2.7}}, "electrons_in_HSE06": {"gap of Si₀.₂₅Ge₀.₇₅, eV": 0.83, "start": {"iao_charges": {"H213": 0.0, "H214": 0.0, "Ge5": -0.07}, "hirshfeld_spins": {"Ge5": 0.58}, "localised orbitals over the valence edge of Si₀.₂₅Ge₀.₇₅": [{"eV": 0.86, "spin": "down", "filling": 0.0, "largest_shares": {"Ge5": 0.42}}]}, "top": {"iao_charges": {"H213": -0.02, "H214": 0.01, "Ge5": -0.04}, "hirshfeld_spins": {"H214": 0.75}}, "end": {"iao_charges": {"H213": -0.02, "H214": -0.14, "Ge5": -0.03}, "hirshfeld_spins": {"Ge20": 0.44}}}, "ends_in_HSE06": {"start": [{"atom": "H213", "bonds_angstrom": {"H214": 0.745}}, {"atom": "H214", "bonds_angstrom": {"H213": 0.745}}, {"atom": "Ge5", "bonds_angstrom": {"Si4": 2.466, "Ge14": 2.466, "Ge13": 2.475}, "bond_angles_degrees": [102.0, 110.3, 112.0]}], "end": [{"atom": "H213", "bonds_angstrom": {"Ge5": 1.523}}, {"atom": "H214", "bonds_angstrom": {"Si15": 1.499}}, {"atom": "Ge5", "bonds_angstrom": {"H213": 1.523, "Si4": 2.43, "Ge13": 2.475, "Ge14": 2.479}, "bond_angles_degrees": [101.1, 108.1, 109.6, 111.4, 112.2, 114.3]}]}, "near_atoms_in_HSE06_angstrom": {"start": {"H214": [0.06, 1.25, -1.46], "H213": [-0.32, 1.85, -1.2], "O207": [1.93, -1.16, 1.07], "O191": [-2.53, -0.39, -0.22], "Ge5": [-0.81, 1.48, 2.13], "O170": [2.02, -1.25, -1.52], "Si4": [-2.46, -0.21, 1.41], "Si136": [2.73, -1.8, -0.18], "O111": [-2.1, -1.65, 2.07], "Si8": [2.58, -0.58, 2.45], "Ge14": [0.85, 0.47, 3.65], "Si116": [2.67, -0.65, -2.87], "O147": [2.26, 0.88, -3.17], "O187": [-2.82, 0.02, -2.93], "O172": [2.77, -3.4, -0.01], "O110": [-3.91, 0.17, 2.06], "Si15": [-1.61, -2.58, 3.33], "O157": [1.08, 4.12, 1.4], "O161": [-0.79, 4.41, -0.51], "O180": [-0.04, -4.74, 0.88], "O192": [0.17, 1.68, -4.54], "Ge23": [-0.45, -1.13, 4.94], "Si142": [1.78, 1.63, -4.53], "Ge13": [-1.83, 3.22, 3.57], "Si126": [0.49, 5.08, 0.21], "O202": [-2.92, 3.87, -1.78], "Si7": [-0.82, -4.58, 2.36], "Si138": [-2.34, 4.84, -0.64], "O206": [-1.0, 4.09, -4.09], "Ge16": [0.81, -5.21, 3.96], "Ge20": [-3.2, -3.68, 4.9]}, "top, those over 0.1 Å from the start": {"H214": [0.0, 0.0, 0.0], "H213": [-0.18, 2.07, 0.88]}, "end, those over 0.1 Å from the start": {"H214": [0.45, -2.18, 2.44], "H213": [-0.08, 2.04, 0.9], "O207": [1.98, -1.06, 1.01], "O191": [-2.56, -0.28, -0.3], "O111": [-1.96, -1.62, 1.86], "Si15": [-0.96, -2.39, 2.9], "Ge20": [-3.26, -3.77, 5.06]}}, "other_routes_in_r²SCAN": ["Its top lies 0.03 eV under the given one's."], "in_a_second_code_eV": {"about": "r²SCAN single points on the same structures, over the start and uncorrected.", "VASP 6.6.1": {"top": 1.44, "end": 0.26}, "our DFT code": {"top": 1.45, "end": 0.26}}, "run_times": ["r²SCAN relaxation in our DFT code (212 atoms): 55 s on 16 vCPUs (AMD EPYC).", "r²SCAN single point with a search for lower states in our DFT code, 5 runs (211 to 213 atoms): 140 to 332 s each on 16 vCPUs (AMD EPYC, Intel Xeon).", "searches for saddles and their ends with a learned potential, and not DFT (213 atoms): 17 s on one shared H100.", "r²SCAN single point in our DFT code, 2 runs (213 atoms): 73 to 74 s each on 16 vCPUs (AMD EPYC).", "r²SCAN relaxation of a reaction's end in our DFT code, 6 runs (211 to 213 atoms): 109 to 561 s each on 16 vCPUs (AMD EPYC).", "search of the reaction's routes with the learned potential PET-MAD (213 atoms): 1,040 s on 16 vCPUs (AMD EPYC).", "r²SCAN elastic band in our DFT code, 2 runs (213 atoms): 994 to 1,511 s each on 32 vCPUs (AMD EPYC).", "HSE06 relaxation in our DFT code (212 atoms): 328 s on 16 vCPUs (AMD EPYC).", "HSE06 single point with a search for lower states in our DFT code, 4 runs (211 to 213 atoms): 35 to 55 s each on one H200.", "HSE06 relaxation of a reaction's end in our DFT code, 3 runs (211 to 213 atoms): 23 to 36 s each on one H200.", "HSE06 elastic band in our DFT code (213 atoms): 339 s on one H100.", "HSE06 single point with a search for lower states in our DFT code (213 atoms): 42 s on one H100.", "HISS single point with a search for lower states in our DFT code, 3 runs (212 to 213 atoms): 62 to 67 s each on one H100.", "HISS single point with a search for lower states in our DFT code, 2 runs (211 to 213 atoms): 63 to 67 s each on one H200.", "RPBE single point with a search for lower states in our DFT code, 5 runs (211 to 213 atoms): 89 to 291 s each on 16 vCPUs (AMD EPYC, Intel Xeon).", "r²SCAN+rVV10 single point with a search for lower states in our DFT code, 5 runs (211 to 213 atoms): 110 to 255 s each on 16 vCPUs (AMD EPYC).", "LC-ωPBE single point with a search for lower states in our DFT code, 2 runs (213 atoms): 88 to 100 s each on one H100.", "LC-ωPBE single point with a search for lower states in our DFT code, 3 runs (211 to 213 atoms): 75 to 99 s each on one H200.", "r²SCAN displacements of hydrogen in our DFT code, 3 runs (213 atoms): 796 to 836 s each on 16 vCPUs (AMD EPYC)."]}